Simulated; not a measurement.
{"formula": "Ag2CdSiSeS3", "space_group": "Cm", "property": "band gap", "method": {"name": "HSE06, without phonons or spin–orbit coupling, but for the values that name the coupling", "program": "dft", "known_error": "In our tests on 80 compounds of Cu or Ag, HSE06 missed the measured gap by 0.35 eV on average, and was usually too narrow."}, "notes": ["HSE06's band edges were sought on its k-mesh, at points where the ground state's bands lie at or near their edges, and where its own levels pointed to a narrower gap. So a place that symmetry doesn't fix is usually taken from those bands, and is only rough.", "Coordinates of k are in the reciprocal axes of the conventional cell."], "structure": {"cell": {"a": 8.005, "b": 7.881, "c": 7.051, "beta": 124.03}, "sites": [["Ag", "4b", 0, 0.2283, 0], ["Cd", "2a", 0.4806, 0, 0.4857], ["Si", "2a", 0.9771, 0, 0.4824], ["Se", "2a", 0.3209, 0, 0.7286], ["S", "2a", 0.8672, 0, 0.6972], ["S", "4b", 0.3756, 0.2827, 0.2623]], "relaxed_in": "r²SCAN", "starting_structure": "a calculated one from the Open Quantum Materials Database"}, "values": {"band_gap_eV": 1.86, "gap_type": "indirect", "valence_top_at": "near k = (0.93, 0, −0.28)", "conduction_bottom_at": "Γ", "least_direct_gap_eV": 2.01, "least_direct_gap_at": "Γ", "band_gap_with_spin_orbit_eV": 1.85}, "ground_state": {"method": "r²SCAN", "program": "dft", "energy_above_hull_meV_per_atom": 25, "band_gap_eV": 1.22, "magnetic_order": "none"}, "notes_on_the_results": {"notes": ["The gap with spin–orbit coupling is HSE06's, less the 0.01 eV that the coupling takes from the gap in r²SCAN on this structure."]}, "run_times": {"this_property": ["HSE06 single point with band energies (8 atoms, 75 k-points, bands at 3 k-points): 95 s on 16 vCPUs (Intel Xeon).", "r²SCAN+SOC single point with band energies (8 atoms, 60 k-points, with a search for the band edges): 2.6 min on 16 vCPUs (AMD EPYC).", "Together these used 67 vCPU-minutes.", "Of these, the runs added for a study of the band edges with spin–orbit coupling used 42 vCPU-minutes."]}}